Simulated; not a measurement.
{"formula": "ZnIn3", "space_group": "Pnma", "property": "plasma frequency and Fermi velocity", "method": {"name": "r²SCAN", "program": "The DFT code and BoltzTraP2 26.3.1", "known_error": "In our tests on 28 metals, its plasma frequencies missed the measured ones by 13% in the median and were mostly too high, most of all in the magnets Fe and FeSn, at 1.7 and 2.6 times the measured."}, "notes": ["BoltzTraP2 interpolated the bands from 12628 irreducible k-points. The sums over the Fermi surface are at 300 K, without spin–orbit coupling. The plasma frequency is Drude's, unscreened. All electrons are taken to have one mean free path λ, which isn't calculated. Correlations that make electrons heavier are left out."], "caution": "The crystal's structure or ground state is in some doubt; see the notes after the results.", "values": {"plasma_frequency_eV": 7.35, "rms_fermi_velocity_1e5_m_per_s": 11.0, "resistivity_times_mean_free_path_1e-16_ohm_m2": 10.6, "lowest_plasma_frequency_eV": 7.21, "highest_plasma_frequency_eV": 7.59, "resistivity_times_mean_free_path_along_best_axis_1e-16_ohm_m2": 10.1, "resistivity_times_mean_free_path_along_worst_axis_1e-16_ohm_m2": 11.2}, "structure": {"cell": {"a": 6.455, "b": 8.668, "c": 6.748}, "sites": [["Zn", "4c", 0.146, 0.25, -0.0001], ["In", "4c", 0.0724, 0.25, 0.5754], ["In", "8d", 0.1445, 0.5515, 0.8016]], "relaxed_in": "r²SCAN", "starting_structure": "a calculated one from the Alexandria database"}, "ground_state": {"method": "r²SCAN", "program": "dft", "energy_above_hull_meV_per_atom": 49, "magnetic_order": "none"}, "notes_on_the_results": {"notes": ["The plasma frequency is 7.59 eV along a, 7.23 along c and 7.21 along b, with a root mean square of 7.35. On their own k-mesh, these sums have 0.40 states per eV and atom at the Fermi level.", "The resistivity times λ is 10.1 × 10⁻¹⁶ Ω m² along a, 10.6 along c and 11.2 along b, with a harmonic mean of 10.6.", "The remaining notes are on the crystal's structure and ground state.", "The crystal's relaxation moved far from the starting structure."]}, "run_times": {"this_property": ["r²SCAN single point with band energies, 24 runs (16 atoms, 120 k-points): from 12 s (bands at 260 k-points) to 3.0 min (bands at 1,403 k-points) on 16 vCPUs, summing to 33 min.", "BoltzTraP2, band interpolation and Boltzmann transport, 5 runs (16 atoms): from 12 s (12 bands, 45 irreducible k-points) to 31 s (14 bands, 1,680 irreducible k-points) on 4 vCPUs (AMD EPYC), summing to 93 s.", "BoltzTraP2, band interpolation and Boltzmann transport, 2 runs (16 atoms, 14 bands): 2.0 min (4,620 irreducible k-points) and 10 min (12,628 irreducible k-points) on 32 vCPUs.", "Together these used 16 vCPU-hours."]}}